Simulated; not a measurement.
{"formula": "LaMg2Pd4Zn", "space_group": "R-3m", "property": "plasma frequency and Fermi velocity", "method": {"name": "r²SCAN", "program": "The DFT code and BoltzTraP2 26.3.1", "known_error": "In our tests on 28 metals, its plasma frequencies missed the measured ones by 13% in the median and were mostly too high, most of all in the magnets Fe and FeSn, at 1.7 and 2.6 times the measured."}, "notes": ["BoltzTraP2 interpolated the bands from 438 irreducible k-points. The sums over the Fermi surface are at 300 K, without spin–orbit coupling. The plasma frequency is Drude's, unscreened. All electrons are taken to have one mean free path λ, which isn't calculated. Correlations that make electrons heavier are left out."], "structure": {"cell": {"a": 4.384, "c": 26.432}, "sites": [["La", "3a", 0, 0, 0], ["Mg", "6c", 0, 0, 0.2339], ["Pd", "6c", 0, 0, 0.1321], ["Pd", "6c", 0, 0, 0.4028], ["Zn", "3b", 0, 0, 0.5]], "relaxed_in": "r²SCAN", "starting_structure": "a calculated one from the Alexandria database"}, "values": {"plasma_frequency_eV": 4.44, "rms_fermi_velocity_1e5_m_per_s": 4.97, "resistivity_times_mean_free_path_1e-16_ohm_m2": 13.7, "lowest_plasma_frequency_eV": 4.4, "highest_plasma_frequency_eV": 4.45, "resistivity_times_mean_free_path_along_best_axis_1e-16_ohm_m2": 13.7, "resistivity_times_mean_free_path_along_worst_axis_1e-16_ohm_m2": 13.7}, "ground_state": {"method": "r²SCAN", "program": "dft", "energy_above_hull_meV_per_atom": 92, "magnetic_order": "none"}, "notes_on_the_results": {"notes": ["The plasma frequency is 4.45 eV in the ab plane and 4.40 along c, with a root mean square of 4.44. On their own k-mesh, these sums have 0.56 states per eV and atom at the Fermi level."]}, "run_times": {"this_property": ["r²SCAN single point with band energies, 2 runs (8 atoms, 392 k-points): 33 s (bands at 66 k-points) and 43 s (bands at 144 k-points) on 4 vCPUs (Intel Xeon).", "r²SCAN single point with band energies, 3 runs (8 atoms, 392 k-points): from 8 s (bands at 438 k-points) to 22 s (bands at 320 k-points) on 16 vCPUs, summing to 45 s.", "BoltzTraP2, band interpolation and Boltzmann transport, 3 runs (8 atoms): from 6 s (5 bands, 144 irreducible k-points) to 10 s (4 bands, 66 irreducible k-points) on 4 vCPUs, summing to 24 s.", "Together these used 19 vCPU-minutes."]}}